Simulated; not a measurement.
{"material": "amorphous Si₇₀Al₂₂Zr₈ oxynitride with 44% N", "nominal_atomic_percent": {"Al": 8.63, "N": 26.74, "O": 34.03, "Si": 27.46, "Zr": 3.14}, "how_its_cells_were_made": "The learned potential PET-MAD-S 1.6 cooled 6 melts of about 99 atoms (starting temperature 3800 to 4200 K) at 83 to 92 K/ps, with its pressure corrected to DFT's, to 45% of their starting temperature, and then to 300 K in a few ps. VASP, in r²SCAN+rVV10 without spin, then relaxed each glass's atoms and volume at 0 K. Springs kept the hot anions from pairing. So fast a quench leaves more disorder than a real glass has, and the composition may really crystallise or unmix.", "cell": "Number 4 of 6. One cell's values scatter about the glass's.", "atoms_in_the_cell": {"Al": 9, "N": 27, "O": 35, "Si": 28, "Zr": 3}, "structure": {"method": "A learned potential's quench, last relaxed in r²SCAN+rVV10 by our DFT code.", "cubic_cell_side_angstrom": 10.552, "positions_angstrom": {"Al": [[5.98, 6.0, 3.36], [4.2, 4.42, 5.28], [4.12, 1.49, 5.78], [2.82, 6.82, 6.08], [7.18, 8.61, 4.83], [0.6, 2.39, 2.42], [7.7, 4.29, 6.0], [2.63, 2.62, 7.75], [6.11, 4.3, 8.26]], "N": [[5.31, 4.42, 3.84], [4.71, 7.15, 2.68], [8.5, 3.47, 4.58], [1.6, 6.7, 7.52], [1.27, 9.67, 3.66], [5.66, 9.37, 4.18], [6.82, 1.08, 8.54], [9.89, 6.91, 1.72], [8.79, 4.53, 0.03], [8.87, 1.43, 0.13], [4.04, 1.29, 8.02], [9.67, 5.74, 8.18], [7.93, 5.56, 2.7], [5.32, 3.33, 9.56], [4.6, 0.48, 10.3], [6.9, 2.82, 2.31], [4.89, 1.69, 3.99], [9.42, 0.47, 7.94], [8.13, 9.44, 9.82], [7.53, 9.58, 6.41], [5.28, 8.39, 0.29], [9.7, 8.22, 7.17], [10.11, 1.41, 3.61], [2.67, 5.45, 4.88], [3.74, 9.69, 2.22], [5.84, 4.77, 6.48], [5.35, 9.35, 8.12]], "O": [[7.18, 7.17, 7.3], [0.67, 3.17, 0.69], [7.82, 3.78, 7.78], [9.44, 9.82, 2.34], [4.4, 3.12, 1.63], [4.42, 6.93, 6.8], [2.84, 7.3, 0.43], [7.98, 7.17, 0.25], [1.84, 1.23, 2.01], [9.92, 10.1, 5.34], [1.38, 1.46, 8.0], [2.93, 4.14, 10.43], [1.7, 4.1, 7.96], [0.6, 8.31, 9.42], [5.74, 0.76, 6.05], [2.81, 9.32, 9.16], [9.36, 3.18, 2.04], [0.89, 5.54, 10.05], [10.25, 2.54, 6.32], [1.74, 5.03, 2.16], [6.42, 10.54, 1.63], [1.57, 9.05, 6.58], [7.56, 0.54, 4.05], [8.63, 7.94, 4.06], [4.94, 5.61, 0.55], [9.95, 2.99, 8.98], [3.19, 8.33, 4.76], [1.31, 9.41, 0.94], [8.58, 5.81, 5.79], [3.52, 3.08, 6.21], [6.96, 5.62, 9.1], [6.32, 6.94, 4.89], [2.85, 0.4, 5.45], [0.77, 3.53, 3.95], [0.1, 6.05, 4.09]], "Si": [[8.3, 0.53, 9.31], [4.41, 7.11, 1.0], [1.58, 4.59, 0.59], [4.07, 10.26, 8.82], [10.41, 1.87, 7.82], [8.09, 3.79, 2.96], [0.76, 8.12, 7.68], [5.04, 9.97, 1.0], [9.98, 2.67, 4.75], [9.15, 9.81, 6.73], [8.63, 5.92, 1.06], [1.43, 5.11, 3.82], [4.35, 8.6, 3.48], [2.01, 8.52, 10.3], [4.48, 4.04, 0.32], [10.23, 10.3, 3.77], [8.86, 6.76, 7.04], [5.9, 6.48, 6.42], [2.11, 10.23, 2.24], [6.37, 10.42, 7.3], [5.99, 0.47, 4.36], [9.59, 2.99, 0.1], [9.35, 6.69, 3.34], [8.46, 4.84, 8.94], [5.33, 2.97, 2.98], [0.88, 5.41, 8.38], [5.31, 1.66, 9.23], [2.14, 9.6, 5.15]], "Zr": [[9.58, 8.68, 0.62], [6.67, 8.04, 9.36], [8.0, 1.07, 2.1]]}}, "density": {"method": "The volume that VASP's r²SCAN+rVV10 gave after the learned potential's quench.", "known_error": "It was 4% from the measured density (root mean square) in 45 oxide glasses and dense films.", "g_per_cm3": 3.17}, "thermal_conductivity": {"method": "Calculated by the harmonic theory of Allen and Feldman, in r²SCAN+rVV10 without spin, by our plane-wave PAW DFT code. That relaxed the cell's atoms again at its volume, to 0.003 eV/Å, and found its force constants by perturbation theory, at 500 eV and Γ. They were interpolated to 4×4×4 wavevectors, with the long-ranged forces of the Born charges. A mode's diffusivity sums its couplings to the others by the heat flux, and we gave that sum's delta function a Gaussian's standard deviation of 1.6 meV, which is four spacings of the lower half of the modes. The modes have Bose–Einstein statistics, and the structure is frozen at every temperature. Anharmonicity, the long free paths of sound waves, any electrons' heat and a film's interfaces are left out.", "known_error": "It usually reads low, and it failed its check on films. For about 55 bulk oxide glasses at room temperature, it gave a median 0.8 of the measured value, and 0.65 to 1.1 for eight in ten. About a quarter of those were measured as diffusivities, which we multiplied by our own heat capacities. For 19 oxide and nitride films the median was 0.8 too, but that range was 0.5 to 1.6, and it predicted the changes between one laboratory's films no better than assuming none. In–Zn and In–Ga–Zn oxides read 0.45 to 0.75, and no oxide of Hf or Zr could be checked. Other temperatures are nearly unchecked, and the cold values can be much lower still, as Si₃N₄'s was at 100 K.", "at_300_k_w_per_m_k": 1.18, "along_x_y_and_z_at_300_k_w_per_m_k": [1.07, 1.2, 1.25], "by_temperature_w_per_m_k": {"100 K": 0.47, "150 K": 0.726, "200 K": 0.921, "250 K": 1.07, "300 K": 1.18, "400 K": 1.32, "500 K": 1.41, "600 K": 1.47}}, "dielectric_response": {"method": "Perturbation theory in r²SCAN+rVV10 by our DFT code, on a shifted 2×2×2 mesh, with the ions' part from the harmonic modes at Γ. One soft mode can dominate that part in a cell.", "known_error": "These weren't themselves checked against measurements. In 356 oxide cells both constants were a median 2% above those of a method in VASP, whose static constant erred by about 25% against measured oxides. That one was 1.6 to 1.8 times too high for five of nine films with much La or Zr, and only 0.4 to 0.6 of the four highest measured constants, those of Nb₂O₅, SrTa₂O₆, LaLuO₃ and a bismuth borate.", "electronic_dielectric_constant": 3.43, "static_dielectric_constant": 8.58, "mean_born_charges_e": {"Al": 2.85, "N": -2.3, "O": -1.99, "Si": 3.31, "Zr": 4.49}}, "run_times": ["r²SCAN+rVV10 relaxation, perturbation theory with a field and Allen–Feldman sums in our DFT code (102 atoms): 408 s on 16 vCPUs (AMD EPYC)."]}